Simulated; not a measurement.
{"formula": "K3LiHg2F9", "space_group": "P-3m1", "property": "magnetic ground state among collinear orders", "method": {"name": "r²SCAN", "program": "dft", "known_error": "On oxides and halides that come out as metals without a U in our tests, it told rightly whether a magnet has a net moment or is an antiferromagnet in 25 of 44, and gave moments to 32 of 38 that have no magnetic order. Its competing phases and elements may have used any of our builds. Put on one zero, their energies agreed within 0.13 meV per atom in nine of ten, but about one magnetic run in fifty ended in another state."}, "notes": ["The moments are spins alone, and a site's is that within a sphere whose radius is about 0.4 of its atom's shortest bond.", "A label such as F1 counts that element's sites, in the structure's order.", "The values with spin–orbit coupling rest on a further run, with no atom moved and the spins started along c. All the others leave it out.", "Without a U, r²SCAN can turn an insulating oxide or halide with moments into a metal.", "r²SCAN can give a metal moments that are too large, or that the real one lacks, and can choose the wrong order."], "caution": "Some of these results are doubtful; see the notes after them.", "values": {"magnetic_order": "ferromagnetic", "kind_of_order_is_decided_in_this_method": false, "net_moment_μB_per_formula_unit": 1.0, "magnetisation_T": 0.05, "site_moments_μB": {"Hg": 0.17, "F1": 0.1, "F2": 0.07}, "spin_polarisation_at_fermi_level_percent": -99, "whole_band_gap_of_the_insulating_spin_eV": 3.05, "with_spin_orbit": {"sizes_of_spin_moments_μB": {"Hg": 0.17}, "net_spin_moment_μB_per_formula_unit": 0.97}, "without_it_on_the_same_k_points": {"sizes_of_spin_moments_μB": {"Hg": 0.17}, "net_spin_moment_μB_per_formula_unit": 1.0}, "list_of_orders": [{"order": "parallel spins", "energy_meV_per_magnetic_atom": 0}, {"order": "spins opposed in all of the Hg–Hg pairs at 5.85 Å", "energy_meV_per_magnetic_atom": 0.7}, {"order": "no moments", "energy_meV_per_magnetic_atom": 28}]}, "structure": {"cell": {"a": 6.004, "c": 7.485}, "sites": [["K", "1a", 0, 0, 0], ["K", "2d", "1/3", "2/3", 0.3543], ["Li", "1b", 0, 0, 0.5], ["Hg", "2d", "1/3", "2/3", 0.8144], ["F", "3e", 0.5, 0, 0], ["F", "6i", 0.1575, 0.8425, 0.6571]], "relaxed_in": "r²SCAN", "starting_structure": "a calculated one from the Alexandria database"}, "ground_state": {"method": "r²SCAN", "program": "dft", "energy_above_hull_meV_per_atom": 29}, "notes_on_the_results": {"notes": ["By their coarse meshes of k-points, the list's energies can be several meV off.", "The polarisation is averaged over about 0.1 eV, and is negative since it favours the minority spin.", "The magnetic order is undecided, since the lowest states are too close to rank with confidence. One of them has opposed spins and no net moment, and the values are for another. The pairs that F bridges at over 140° are Hg–F–Hg at 4.44 Å (180°).", "This is the lowest state found from nine collinear starts. The list's distances and energies, per Hg, are from rougher runs with fewer k-points, on the structure relaxed from parallel spins. With the full k-points, and relaxed only where that promised a gain, the best other state lies 0.3 meV per Hg higher.", "The Hg ions lie on a symmetry axis and, by a rough count from the net moment, may have their d level partly filled, and no run started from a Jahn–Teller distortion that alternates from ion to ion. So r²SCAN could have missed a gap that needs such a distortion, or an order of the orbitals or charges.", "The ground state's Fermi level lies about 0.3 eV below a gap of about 2.6 eV, with 1 hole between them for every 15 atoms. It is a half-metal, with its gap in the majority spin."]}}